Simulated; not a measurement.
{"formula": "NpTe", "space_group": "Pm-3m", "property": "orbital make-up of the electronic states", "method": {"name": "r²SCAN+rVV10, with Löwdin's projections of the states", "program": "our DFT code", "known_error": "In our tests on 61 crystals, our DFT code and VASP agreed within 0.05 eV on a centre and 1 point on a share nine times in ten, but another choice of orbitals often changes a share by 10 to 60% of itself, and typically moves a centre by 0.1 eV, or by 0.3 for an early metal's d and 0.7 for a metal's p."}, "notes": ["Our DFT code projects the states on free atoms' orbitals, made orthogonal by Löwdin's method, and our own script averages over energy, so counts and shares are approximate.", "A shell's centre is the mean energy of the middle 80% of its filled states, over all its element's atoms, and its marks are the means around their 10% and 90% points. Its count includes its share of the bonds, so a formally empty shell has one too.", "Energies are from the Fermi level, and states are counted down to −12 eV, or −17 for Np 6d, Te 5s and Te 5p. A shell may have gaps between its marks, so its centre is a mean and needn't be a level. Weight in a distant band can pull a mark far out, and the centre too.", "In reality the 5f states of Np are much changed by spin–orbit coupling and by correlation, which are left out, so their figures are only a rough guide.", "Densities of states are of both spins, and are converged to about 5%, except beside narrow peaks and in dips. Those at the Fermi level are averaged over about 0.1 eV, so beside a steep edge they take in its tail.", "The rest of the states lies in shells that aren't named, such as most elements' outer s, or in no orbital, as between the atoms. Most metals' empty p shells aren't projected on, so their neighbours' counts and shares take in part of that weight.", "The d shell of Np is wide enough to take in part of the neighbours' states, so its weight in the filled states and at the Fermi level can be too high.", "These states are calculated without spin–orbit coupling, which would split Te 5p.", "The remaining notes are on the crystal's structure and ground state.", "A real form can lie above another if it is made at high pressure or temperature. DFT can also misrank two forms, as r²SCAN puts rutile above anatase, and hcp Co above bcc.", "A partly filled 5f shell has several states in r²SCAN, and a calculation can end in one that is up to 0.1 eV per atom above the lowest, with another gap and another ranking of the magnetic orders. In our tests, r²SCAN's volumes for metals with moments on uranium, plutonium or americium ran from 6% too small to 15% too large.", "The ground state's moments on neptunium are the spins alone, without the orbital moments that spin–orbit coupling brings. The real moments on neptunium, and their order, may be quite different, and in many such metals they vanish.", "DFT can miss strong correlation in the 5f bands of neptunium, so the real states at the Fermi level may be quite different.", "r²SCAN+rVV10 can give a metal moments that are too large, or that the real one lacks, and can choose the wrong order."], "caution": "The crystal's structure or ground state is in some doubt; see the notes after the results.", "values": {"filled_shells": {"Np 6d": {"electrons_per_atom": 2.3, "centre_eV": null, "lower_mark_eV": null, "upper_mark_eV": -0.6}, "Np 5f": {"electrons_per_atom": 4.2, "centre_eV": -1.28, "lower_mark_eV": -1.9, "upper_mark_eV": -0.9}, "Te 5s": {"electrons_per_atom": 1.6, "centre_eV": -12.06, "lower_mark_eV": -12.6, "upper_mark_eV": -10.5}, "Te 5p": {"electrons_per_atom": 4.2, "centre_eV": -3.75, "lower_mark_eV": -5.4, "upper_mark_eV": -2.1}}, "states_at_the_fermi_level_per_eV_per_atom": 0.35, "mean_states_per_eV_per_atom_in_ranges_from_the_fermi_level": {"−1.5 to 0 eV": 1.5, "−0.3 to 0 eV": 0.32, "0 to 0.3 eV": 0.48, "0 to 1.5 eV": 1.38}, "shares_at_the_fermi_level_percent": {"Np 6d": 43, "Np 5f": 41, "Te 5p": 5, "the rest": 11}, "states_at_the_fermi_level_per_eV_per_atom_of_its_element": {"Np 6d": 0.3, "Np 5f": 0.29, "Te 5s": 0.002, "Te 5p": 0.034}}, "structure": {"cell": {"a": 3.826}, "sites": [["Np", "1a", 0, 0, 0], ["Te", "1b", 0.5, 0.5, 0.5]], "relaxed_in": "r²SCAN+rVV10", "starting_structure": "a calculated one from the Materials Project"}, "ground_state": {"method": "r²SCAN+rVV10", "program": "our DFT code", "energy_above_hull_meV_per_atom": 27, "magnetic_order": "ferromagnetic"}, "notes_on_the_results": {"notes": ["Part of Np 6d lies far down, among the s bands, which pull its lower mark down to −9.7 eV, and can pull its centre too, which comes out at −3.32 eV, so neither is given as a value.", "Within 1.5 eV of the Fermi level the density of states, per eV and atom and averaged over about 0.1 eV, is highest (4.73) at −1.25 eV. It stays above half of that from −1.48 to −1.07 eV. Within 1.5 eV of the Fermi level it is lowest (0.32) at −0.20 eV.", "The remaining notes are on the crystal's structure and ground state.", "The crystal lies 27 meV per atom above another structure of this formula, one from the Materials Project in space group Fm-3m.", "A distortion to a lower symmetry strains the crystal by up to 1.1%, which is averaged out in the structure that is given."]}, "run_times": {"this_property": ["Our DFT code, r²SCAN+rVV10 single point with density of states (2 atoms, 9×9×9 k-mesh, 17×17×17 k-mesh for the density of states, spin-polarised): 37 s on 4 vCPUs (AMD EPYC)."]}}